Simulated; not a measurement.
{"formula": "Tl", "space_group": "P6_3/mmc", "property": "the elastic constants, and the bulk, shear and Young's moduli, in HSE06", "method": {"name": "small strains in HSE06, starting from the crystal as relaxed in HSE06", "program": "dft", "run_in": "HSE06", "as_run": ["The DFT code strained the relaxed crystal in HSE06. Its stresses are corrected for a coarse k-mesh by runs of r²SCAN. r²SCAN has next to no gap there, so that correction is rough."], "in_general": "The crystal is relaxed in HSE06, with D3 dispersion if its ground state is in HSE06+D3 or has layers, chains or molecules, and strained slightly along each independent direction, in its magnetic order. Each cell's atoms are relaxed on a coarse k-mesh, and r²SCAN's change of stress on a fine one corrects for that, except in magnetic, correlated or nearly gapless insulators. The moduli are Hill's means at 0 K. The DFT code relaxes the crystal and each strained cell's atoms, and gives the stresses. Our own scripts combine them and fit the constants."}, "caution": "Some of these results are doubtful; see the notes after them.", "values": {"bulk_modulus_in_HSE06_in_GPa": 31, "shear_modulus_in_HSE06_in_GPa": 8, "Young's_modulus_in_HSE06_in_GPa": 23}, "structure": {"cell": {"a": 3.559, "c": 5.505}, "sites": [["Tl", "2c", "1/3", "2/3", 0.25]], "relaxed_in": "HSE06", "starting_structure": "a measured one from the Crystallography Open Database"}, "notes_on_the_results": {"notes": ["The DFT code strained the relaxed crystal in HSE06. Its stresses are corrected for a coarse k-mesh by runs of r²SCAN. r²SCAN has next to no gap there, so that correction is rough.", "Elastic constants in GPa (atoms relaxed under strains of about 2%, x along a and y in the plane of a and b): C₁₁ = 38.0, C₁₂ = 27.3, C₁₃ = 23.6, C₃₃ = 57.9, C₄₄ = 9.5.", "A polycrystal, by Hill's mean: bulk modulus 31.1 GPa, shear modulus 8.2 GPa, Young's modulus 22.7 GPa, Poisson's ratio 0.38.", "With 1,152 k-points on the coarse mesh in place of 847, the bulk and shear moduli are 31.0 and 7.6 GPa, and single strains' stiffnesses move by up to 24%.", "Held at the hybrid's lattice and not its own, and with its atoms relaxed, r²SCAN gives a bulk modulus of 31.8 GPa and a shear modulus of 5.7 GPa."], "on_the_method": {"caveats": ["With 1,152 k-points on the coarse mesh in place of 847, the bulk and shear moduli are 31.0 and 7.6 GPa, and single strains' stiffnesses move by up to 24%."]}}, "run_times": {"this_calculation": ["r²SCAN relaxation in a fixed cell for the elastic constants, 5 runs (2 atoms, 7,935 k-points): from 3 s (1 step) to 42 s (3 steps) on 16 vCPUs (AMD EPYC), summing to 90 s.", "HSE06 relaxation in a fixed cell for the elastic constants, 4 runs (2 atoms, 847 k-points): from 17 s (1 step) to 4.8 min (3 steps) on 16 vCPUs, summing to 6.3 min.", "r²SCAN single point for the elastic constants, 10 runs (2 atoms): from 2 s (847 k-points) to 8 s (1,152 k-points) on 4 vCPUs, summing to 43 s.", "r²SCAN single point for the elastic constants, 2 runs (2 atoms, 7,935 k-points): 8 s each on 16 vCPUs (AMD EPYC).", "HSE06 single point for the elastic constants, 4 runs (2 atoms, 1,152 k-points): 25 s to 2.9 min each on 16 vCPUs, summing to 6.0 min.", "Together these used 3.8 vCPU-hours."]}}